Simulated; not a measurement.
{"formula": "YPdZnGa2", "space_group": "I-4m2", "property": "Bader charges", "method": {"name": "r²SCAN, with Bader's analysis of the density", "program": "our DFT code", "known_error": "In our tests on over 100 crystals, our DFT code's and VASP's mean charges of an element differed by 0.01 e in the median, and by about 0.3 e at most, in perchlorates, where our DFT code's match a calculation with all the electrons."}, "notes": ["A Bader charge is not an oxidation state: in a salt it's usually smaller, and in an alloy it also counts how the atoms share the space.", "Our own script averages the atoms' charges, and gives any maximum of the density on a bond between two like atoms of a non-metal or metalloid to those atoms.", "Electrons between the atoms, as in an electride, count as an atom's unless the density has a maximum there."], "structure": {"cell": {"a": 4.149, "c": 10.506}, "sites": [["Y", "2a", 0, 0, 0], ["Pd", "2c", 0, 0.5, 0.25], ["Zn", "2d", 0, 0.5, 0.75], ["Ga", "4e", 0, 0, 0.3842]], "relaxed_in": "r²SCAN", "starting_structure": "a calculated one from the Alexandria database"}, "values": {"mean_charges_e": {"Y": 1.72, "Pd": -0.93, "Zn": -0.06, "Ga": -0.37}, "mean_basin_volumes_Å3": {"Y": 16.4, "Pd": 21.4, "Zn": 15.7, "Ga": 18.4}}, "ground_state": {"method": "r²SCAN", "program": "our DFT code", "energy_above_hull_meV_per_atom": 36, "magnetic_order": "none"}, "run_times": {"this_property": ["Our DFT code, r²SCAN single point with Bader charges (5 atoms, 972 k-points): 21 s on 4 vCPUs (AMD EPYC)."]}}